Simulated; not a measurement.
{"formula": "NbS2", "space_group": "R-3m", "property": "electric field gradients and quadrupole couplings", "method": {"name": "r²SCAN+rVV10", "program": "dft", "known_error": "In our tests on 74 crystals, 83 quadrupole couplings of various elements lay typically 10% from the measured ones, and within 25% four times in five, though small ones can be far off."}, "notes": ["The gradients are for atoms at rest. Vzz is the tensor's principal value of largest size. A coupling is the size of eQVzz/h, for the isotope's tabulated quadrupole moment Q (Stone, IAEA, INDC(NDS)-0833, 2021). A site's number counts its element's sites in the structure's order.", "The remaining notes are on the crystal's structure and ground state.", "A crystal with this formula and space group has been made, but this one began from another, predicted structure, and needn't have the same arrangement of atoms."], "caution": "Some of these results are doubtful; see the notes after them.", "structure": {"cell": {"a": 3.374, "c": 36.021}, "sites": [["Nb", "6c", 0, 0, 0.0822], ["S", "6c", 0, 0, 0.2087], ["S", "6c", 0, 0, 0.3731]], "relaxed_in": "r²SCAN+rVV10", "starting_structure": "a calculated one from the Alexandria database"}, "values": {"sites": {"Nb": {"Vzz_1e21_V_per_m2": -7.08, "asymmetry": 0.0, "Vzz_axis": "along c", "isotope": "93Nb", "quadrupole_coupling_size_MHz": 54.8, "highest_NQR_line_MHz": 9.13}, "S1": {"Vzz_1e21_V_per_m2": -1.62, "asymmetry": 0.0, "isotope": "33S", "quadrupole_coupling_size_MHz": 2.72, "highest_NQR_line_MHz": 1.36}, "S2": {"Vzz_1e21_V_per_m2": -1.35, "asymmetry": 0.0, "isotope": "33S", "quadrupole_coupling_size_MHz": 2.27, "highest_NQR_line_MHz": 1.14}}}, "ground_state": {"method": "r²SCAN+rVV10", "program": "dft", "energy_above_hull_meV_per_atom": 46, "magnetic_order": "none"}, "notes_on_the_results": {"notes": ["By Löwdin's projections, Nb's d orbitals hold 3.98 electrons, and dxy + dx²−y² − (dxz + dyz)/2 − dz² is −0.11, with z along the axis of Vzz. These counts move charge from anions to cations, so they compare only between sites with like neighbours, and to about 0.03 electron. A positive imbalance makes Vzz more positive, but uneven p orbitals, which aren't counted, often outweigh it.", "At S1 and S2, a coarser mesh of k-points may change the gradient by up to a quarter, or by 0.04 × 10²¹ V/m² where it is small.", "The remaining notes are on the crystal's structure and ground state.", "The crystal lies 46 meV per atom above another structure of this formula, one from the Materials Project in space group P6_3/mmc."]}, "run_times": {"this_property": ["r²SCAN+rVV10 single point with electric field gradients, 2 runs (6 atoms): 9 s (3,456 k-points) and 10 s (2,000 k-points) on 16 vCPUs (Intel Xeon).", "r²SCAN+rVV10 single point (6 atoms, 1,024 k-points): 22 s on 4 vCPUs (Intel Xeon).", "Together these used 6.5 vCPU-minutes."]}}